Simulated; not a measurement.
{"formula": "BaF2", "space_group": "Fm-3m", "property": "point defect", "of": {"defect": "Sr on Ba's site"}, "method": {"name": "r²SCAN supercell at one k-point, searched from several starting structures in PBEsol, corrected for its size, and set against HSE06's band edges", "program": "VASP 6.6.1, with our DFT code for the band edges and the permittivity, and pydefect 0.10.1 for the correction", "known_error": "This sort of defect wasn't checked systematically, but donors' levels deeper than 0.1 eV were 0.4 eV from measured ones on average, and anion vacancies' 0.6 eV, and localised holes were up to 0.8 eV too deep; formation energies were 0.5 eV off for Schottky and Frenkel pairs, nearly all in halides, and a like calculation of neutral oxygen vacancies was 0.8 eV off."}, "notes": ["The remaining notes are on the crystal's structure and ground state.", "The gap of a halide in r²SCAN is typically 25 to 35% too narrow, by our tests."], "caution": "Some of these results are doubtful; see the notes after them.", "values": {"host_band_gap_eV": 8.77, "stable_charges": [1, 0, -1], "transition_levels": [{"charges": "+1/0", "above_valence_band_eV": 2.02, "below_conduction_band_eV": 6.75, "kind": "hole localised at the defect"}, {"charges": "0/-1", "above_valence_band_eV": 8.43, "below_conduction_band_eV": 0.33}], "formation_energy_with_fermi_level_at_valence_band_top_eV": {"+1": -2.02, "0": 0.0, "-1": 8.43, "-3": 26.25}, "formation_energy_with_fermi_level_in_mid_gap_eV": 0.0, "growth_for_these_energies": {"favours_the_defect": "most", "chemical_potentials_from_elements_at_0_K_eV": {"Sr": -0.17, "Ba": 0.0}, "in_equilibrium_with": ["solid SrF₂ from the Materials Project"]}, "unpaired_electrons": {"+1": 1, "0": 0, "-1": 1}, "capture_of_a_carrier": {"charge_before": 1, "captures": "electron", "zero_phonon_line_eV": 6.75, "relaxation_energy_eV": 2.8, "mean_phonon_energy_meV": 47, "huang_rhys_factor": 60.3, "classical_barrier_to_nonradiative_capture_eV": 1.39, "emission_peak_if_radiative_eV": 3.94, "emission_width_at_300_K_eV": 1.01}}, "structure": {"cell": {"a": 6.194}, "sites": [["Ba", "4a", 0, 0, 0], ["F", "8c", 0.25, 0.25, 0.25]], "relaxed_in": "r²SCAN", "starting_structure": "a measured one from the Crystallography Open Database"}, "ground_state": {"method": "r²SCAN", "program": "our DFT code", "energy_above_hull_meV_per_atom": 0, "magnetic_order": "none"}, "notes_on_the_results": {"notes": ["Charges from +2 to −4 were calculated, in a supercell of 48 atoms whose images lie 10.7 Å apart. There, at one mean-value k-point, away from Γ, VASP relaxed 21 defect structures with PBEsol, and then, with r²SCAN, the best at each charge that the defect held. A relaxation stops, often at its first step in the second functional, once it is predicted to gain under 4 meV more in the first or 8 meV in the second, and that gain is counted. One that runs out of steps may have up to 50 meV left. The size correction (after Kumagai and Oba) uses a static permittivity of 7.7.", "Aligned by the mean electrostatic potential, HSE06's valence-band top lies 1.02 eV below r²SCAN's, and its conduction-band bottom 0.39 eV above r²SCAN's, whose gap is 7.35 eV with the supercell's settings. Unless it is said below, a deep level stays put while those edges move, so its depth changes by that edge's shift.", "At the level (+1/0) the hole is localised on a pair of F that were 2.97 Å apart. Its energy is taken from the orbital that it empties, in the distorted cell with that orbital filled, since r²SCAN would spread it out, and moves with the valence-band top from r²SCAN to HSE06.", "At a charge of 0, it has 8 F at 2.57 Å, where Ba had 8 F at 2.68 Å. At a charge of −1, with one unpaired electron and 70% of the atoms' spin on six Ba, it has 8 F at 2.45 to 2.58 Å, where Ba had 8 F at 2.68 Å. At a charge of +1 the defect has the localised hole. It is shared by two F, which close from 2.97 to 2.01 Å and hold 49% of its orbital each.", "At a charge of +1 the defect can capture an electron from the conduction-band bottom, which frees 6.75 eV. The atoms then move, by 5.6 amu^½ Å in mass-weighted distance, and give 2.80 eV to phonons, so the emission peaks at 3.94 eV. Of that relaxation, 0.62 eV is the correction for the cell's size, mostly for the ions' polarisation beyond it. The motion and its forces are only those within the cell. By the forces that set off that motion, the phonons' mean energy is 47 meV, and so the Huang–Rhys factor is 60. That makes the band 0.85 eV wide at half its height in the cold, and 1.01 eV at 300 K. The two states' parabolas cross 1.4 eV up, which is the classical barrier to capture without light. Any error in HSE06's gap passes into these energies. Stiff modes rule the phonons' mean energy, so the Huang–Rhys factor is a lower bound. In our tests in GaN, this method's emission peaks were 0.15 to 0.9 eV too low.", "By this method a hole also traps itself in the perfect crystal, by 1.61 eV, so no more than the rest of its depth binds it to the defect.", "These numbers aren't settled, and are only for information. With the Fermi level at the valence-band top, the formation energy came out at 18.09 eV at a charge of −2 and 37.27 eV at −4.", "F₂ is taken as no richer than at 1000 K and 1 bar, and all else is at 0 K. With the Fermi level less than 2.02 eV above the valence-band top, or less than 0.34 eV below the conduction-band bottom, its energy is below zero, so it would form until it had pushed the Fermi level back.", "At a charge of −3, where it isn't stable, the last carriers may be the band's own, which only so small a cell holds near the defect. The level (0/−1) lies inside r²SCAN's own conduction band, and would leave the gap if it moved with that edge to HSE06's. An electron that might trap itself beside it wasn't sought. Only the nearest neighbours are listed, so longer bonds may be left out. HSE06 often makes so wide a gap too narrow, by a few tenths of an eV or, in the widest, by over 2 eV, so levels may lie further from one edge or both than is given, and one just inside the true gap may be missed. The edges' error also passes into the formation energies of charged states, and of those with a shallow or localised carrier."]}, "run_times": {"this_property": ["Our DFT code, r²SCAN single point (3 atoms, 6×6×6 k-mesh): 4 s on 4 vCPUs (AMD EPYC).", "Our DFT code, HSE06 single point with band energies (3 atoms, 5×5×5 k-mesh, bands at 2 k-points): 8 s on 16 vCPUs (AMD EPYC).", "Our DFT code, r²SCAN single point with band energies (3 atoms, 7×7×7 k-mesh, bands at 4 k-points): 4 s on 4 vCPUs (AMD EPYC).", "Our DFT code, r²SCAN DFPT Γ-point phonons, permittivity and Born charges with their ground state (3 atoms, 6×6×6 k-mesh, further k-points of its own for the field's response): 9 s on 4 vCPUs (AMD EPYC).", "pydefect, finite-size charge corrections, 25 runs: 2 to 3 s each on 4 vCPUs, summing to 57 s.", "Its runs, timed or not, include those on the perfect crystal, and any on an element, but not those behind its hull of competing phases."]}}